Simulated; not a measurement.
{"formula": "BaZnSb2", "space_group": "Pnma", "property": "band gap", "method": {"name": "HSE06, without phonons or spin–orbit coupling, but for the values that name the coupling", "program": "dft", "known_error": "In our tests HSE06 closed several narrow gaps, of up to 0.3 eV, and an optical one of 0.75 eV. A zero can also be false where the real crystal has a lower symmetry."}, "values": {"band_gap_eV": 0.0, "band_gap_with_spin_orbit_eV": 0.0}, "structure": {"cell": {"a": 23.823, "b": 4.45, "c": 4.532}, "sites": [["Ba", "4c", 0.1178, 0.25, 0.2214], ["Zn", "4c", 0.2502, 0.25, 0.7201], ["Sb", "4c", 0.0017, 0.25, 0.71], ["Sb", "4c", 0.3167, 0.25, 0.2199]], "relaxed_in": "r²SCAN+rVV10", "starting_structure": "a guess, made by putting other elements into another crystal's structure, and relaxing or resizing it with learned potentials"}, "ground_state": {"method": "r²SCAN+rVV10", "program": "dft", "energy_above_hull_meV_per_atom": 0, "band_gap_eV": 0.0, "band_gap_with_spin_orbit_eV": 0.0, "magnetic_order": "none"}, "notes_on_the_results": {"notes": ["The valence and conduction bands overlap, by at least 0.35 eV.", "When HSE06 is made self-consistent with spin–orbit coupling, any gap is still under 0.05 eV."]}, "run_times": {"this_property": ["HSE06 single point with band energies (16 atoms, 30 k-points, bands at 10 k-points): 39 s on 32 vCPUs (AMD EPYC).", "HSE06+SOC single point with band energies (16 atoms, 30 k-points, bands at 2 k-points): 9.2 min on 8 vCPUs (AMD EPYC).", "Together these used 94 vCPU-minutes."]}}